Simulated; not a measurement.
{"material": "amorphous HfO₂", "defect": "interstitial Cu", "method": "These results are calculated by density functional theory, in the hybrid HSE06 unless a key names another functional. The film is modelled by 6 periodic cells, with no surface, which were chosen from 12 for a low energy and a wide gap. First the learned potential PET-MAD-S 1.6 quenched them from the melt at about 70 K/ps, with springs to keep hot anions from pairing. r²SCAN then aged each by keeping whichever of over 100 local disturbances lowered it, and r²SCAN+rVV10 relaxed it to zero stress. Plain r²SCAN then relaxed its atoms once more. Each site is a random hollow of a cell. The film only relaxes about the defect, and isn't melted or annealed with it, so an impurity that was there during growth may be bonded otherwise. The search can move the defect by a bond or more, and to another place at each charge. Our plane-wave PAW DFT code relaxed each charge at fixed volume and spin, first in r²SCAN (500 eV) from distorted starts and from the neighbouring charges' structures, and then in HSE06 (450 eV) from the best of those, at Γ. Spin–orbit coupling and zero-point motion are left out. Charged cells have Kumagai and Oba's correction, and vertical levels that of Gake et al., both in our own code, with the film's dielectric constants from perturbation theory in r²SCAN, at Γ in one to three of its cells.", "known_error": "In our tests, mostly on vacancies, H and main-group guests in oxides and nitrides, a site's thermodynamic level in HSE06 moved by 0.05 eV in VASP at the same structures (root mean square), by 0.2 in a cell four times as large, and by 0.2 with 60% more starts, which moved a mean of six sites by 0.1. Most hardly moved, and a few by 1 eV or more. Those starts moved HSE06's vertical levels by 0.4 eV, and formation energies in both HSE06 and r²SCAN by 0.2, apart from two sites in Si₃N₄. Where we compared them, HSE06's gaps of such cells lay from about 1.5 eV under measured ones (SiO₂ and AlN) to about 1 over (Nb₂O₅), so whether a level near an edge is in a real film's gap isn't settled.", "check_against_measurements": "In HSE06, eleven vertical levels in amorphous oxides were 0.9 eV from measured absorption, photoemission and detrapping energies (root mean square), which misses our bar of 0.6, though an absorption also has the attraction that these leave out. The error in a change was 1.2 eV, against 2.1 for predicting none. HSE06's thermodynamic levels in two silicate glasses failed against redox potentials in melts: under 80% of pairs were in order, and changes were worse than predicting none. A melt compensates each charge and these cells don't, and the errors follow the defect's charge, by about 1 eV for each unit.", "definitions": "A level is the Fermi level at which two relaxed charges are equal in energy, whatever barrier lies between them. A vertical level keeps the atoms of its first charge, and has no attraction between electron and hole. Each method's edges are its own highest filled and lowest empty levels of the same cell with nothing added. They can be tail states, and they and the film's own traps can lie on the miscoordinated atoms that a fast quench leaves. U is the level at which a charge gains an electron less that at which it loses one. It is given only at sites where every carrier is on or beside the defect, and the spin on the Cu changes in both steps with no bond between anions made or broken, so its mean needn't be the difference of the mean levels. A carrier counts as spread if under about half of it lies in a sphere of 15 atoms' volume. So small a cell can't hold a shallow, hydrogen-like state. A state with no unpaired electron is spin-restricted. Each method has its own state of each charge, which is the lowest that it found, except that one with a spread carrier has to be 0.7 eV lower to count, and one with a carrier trapped elsewhere 0.5 eV. Charges that weren't tried can be lower, as the film itself can trap further carriers. A bond is any contact within 0.45 Å of the covalent radii's sum that no third atom bridges at over 80°. Formation energies have the Fermi level at the method's own valence edge, and exchange atoms with fcc Cu. They leave out what the glass itself gained, where undoing the defect shows a gain. If the Cu held all the change, its formal valence would be the charge. An atom's spin or share is that in its Voronoi cell.", "charges_tried": ["+3", "+2", "+1", "0", "−1"], "site": "2 of 6", "place_angstrom": [7.49, 5.67, 0.26], "the_host_cells_atoms_by_number_of_bonds_in_r2scan": {"Hf": {"6": 9, "7": 20, "8": 6, "9": 1}, "O": {"2": 1, "3": 37, "4": 32, "5": 2}}, "structure_before_relaxing_made_from_the_r2scan_host": {"lattice_angstrom": [[10.716, 0.198, -0.135], [0.195, 10.856, 0.181], [-0.131, 0.181, 10.721]], "positions_angstrom": {"Hf1": [1.67, 3.96, 5.41], "Hf2": [6.84, 9.04, 3.73], "Hf3": [1.4, 0.49, 5.13], "Hf4": [10.37, 1.7, 2.47], "Hf5": [6.75, 5.89, 2.44], "Hf6": [5.94, 1.47, 8.75], "Hf7": [9.3, 11.17, 10.78], "Hf8": [10.06, 5.91, 7.61], "Hf9": [9.34, 3.9, 4.69], "Hf10": [2.89, 4.46, 9.14], "Hf11": [5.9, 4.32, 7.35], "Hf12": [5.94, 4.17, 10.67], "Hf13": [2.96, 1.64, 7.52], "Hf14": [10.06, 9.2, 4.92], "Hf15": [5.26, 6.97, 9.06], "Hf16": [3.14, 9.58, 9.57], "Hf17": [7.66, 6.71, 5.67], "Hf18": [6.6, 9.41, 0.5], "Hf19": [2.44, 4.19, 1.81], "Hf20": [4.82, 9.37, 6.46], "Hf21": [9.97, 4.2, 0.06], "Hf22": [1.61, 8.99, 2.24], "Hf23": [10.19, 6.52, 2.88], "Hf24": [7.77, 9.19, 8.01], "Hf25": [6.88, 1.93, 2.2], "Hf26": [0.23, 10.12, 8.13], "Hf27": [4.4, 6.13, 4.87], "Hf28": [4.11, 7.13, 1.28], "Hf29": [2.0, 7.46, 6.84], "Hf30": [1.72, 1.21, 0.14], "Hf31": [8.98, 7.84, 10.76], "Hf32": [9.47, 2.66, 7.6], "Hf33": [4.57, 2.64, 4.63], "Hf34": [1.31, 6.86, 10.36], "Hf35": [4.22, 10.75, 2.73], "Hf36": [7.54, 0.67, 5.51], "O37": [5.91, 6.32, 6.53], "O38": [1.08, 9.46, 6.24], "O39": [8.3, 10.36, 4.19], "O40": [10.89, 7.74, 1.1], "O41": [1.42, 5.94, 8.25], "O42": [3.9, 3.96, 0.49], "O43": [8.36, 4.91, 6.44], "O44": [4.77, 8.72, 10.52], "O45": [1.63, 2.27, 1.87], "O46": [2.92, 12.92, 5.52], "O47": [9.86, 4.17, 8.78], "O48": [5.77, 6.01, 0.48], "O49": [3.08, 4.05, 3.8], "O50": [10.38, 2.18, 0.23], "O51": [2.34, 2.45, 9.4], "O52": [8.77, 2.79, 3.06], "O53": [10.02, 6.48, 9.68], "O54": [5.26, 10.09, 4.49], "O55": [4.22, 5.5, 7.98], "O56": [8.57, 6.46, 1.55], "O57": [6.48, 1.84, 4.32], "O58": [3.57, 8.38, 7.98], "O59": [6.67, 10.97, 7.29], "O60": [7.33, 10.84, 9.79], "O61": [0.13, 5.08, 4.43], "O62": [7.0, 8.8, 5.87], "O63": [0.42, 2.4, 4.34], "O64": [8.83, 2.14, 5.75], "O65": [1.35, 4.74, 10.56], "O66": [10.68, 10.97, 4.02], "O67": [6.36, 8.0, 1.96], "O68": [7.37, 2.75, 7.96], "O69": [8.59, 9.35, 1.06], "O70": [3.64, 8.67, 2.54], "O71": [2.53, 3.62, 7.25], "O72": [4.54, 1.8, 2.78], "O73": [8.55, 0.98, 1.52], "O74": [10.65, 4.05, 6.44], "O75": [2.51, 5.83, 5.66], "O76": [3.22, 0.0, 0.67], "O77": [6.55, 5.36, 8.98], "O78": [4.63, 5.95, 2.85], "O79": [8.79, 7.82, 4.11], "O80": [1.26, 8.44, 8.75], "O81": [4.18, 0.38, 8.78], "O82": [0.54, 10.55, 1.32], "O83": [3.32, 10.74, 6.54], "O84": [2.19, -0.24, 3.37], "O85": [8.21, 5.38, 3.88], "O86": [5.37, 4.34, 5.25], "O87": [2.31, 6.24, 1.68], "O88": [6.34, 3.89, 2.11], "O89": [6.27, 7.04, 4.18], "O90": [4.9, 2.24, 6.76], "O91": [5.87, 8.63, 8.04], "O92": [10.81, 4.87, 1.8], "O93": [6.27, 1.91, 0.17], "O94": [0.72, 1.14, 7.0], "O95": [8.09, 4.01, 0.23], "O96": [6.27, 10.57, 2.16], "O97": [10.72, 7.36, 6.23], "O98": [2.37, 8.43, 0.4], "O99": [3.75, 7.97, 5.53], "O100": [9.25, 10.14, 6.7], "O101": [8.51, 7.34, 7.49], "O102": [0.61, 8.02, 3.7], "O103": [9.55, 9.42, 9.36], "O104": [4.92, 3.32, 8.99], "O105": [7.22, 8.08, 9.89], "O106": [3.35, 6.57, 10.04], "O107": [1.63, 10.9, 9.43], "O108": [9.58, 1.03, 8.72], "Cu109": [7.49, 5.67, 0.26]}}, "gap_in_hse06_ev": 5.43, "gap_in_r2scan_ev": 4.33, "levels": [{"charges": "+3/+2", "above_valence_edge_in_hse06_ev": 0.49, "below_conduction_edge_in_hse06_ev": 4.95, "above_valence_edge_in_r2scan_ev": 0.28}, {"charges": "+2/+1", "above_valence_edge_in_hse06_ev": 2.38, "below_conduction_edge_in_hse06_ev": 3.05, "above_valence_edge_in_r2scan_ev": 1.62}, {"charges": "+1/0", "above_valence_edge_in_hse06_ev": 4.78, "below_conduction_edge_in_hse06_ev": 0.65, "above_valence_edge_in_r2scan_ev": 3.9}, {"charges": "0/−1", "above_valence_edge_in_hse06_ev": 4.13, "below_conduction_edge_in_hse06_ev": 1.3, "above_valence_edge_in_r2scan_ev": 3.25}, {"charges": "+1/−1", "above_valence_edge_in_hse06_ev": 4.46, "below_conduction_edge_in_hse06_ev": 0.97, "above_valence_edge_in_r2scan_ev": 3.58}], "vertical_levels": [{"from_charge": "+3", "to_charge": "+2", "above_valence_edge_in_hse06_ev": 1.62, "below_conduction_edge_in_hse06_ev": 3.81}, {"from_charge": "+2", "to_charge": "+3", "above_valence_edge_in_hse06_ev": -0.68, "below_conduction_edge_in_hse06_ev": 6.11, "notes_on_hse06": ["Here it lies within the valence band."]}, {"from_charge": "+2", "to_charge": "+1", "above_valence_edge_in_hse06_ev": 3.66, "below_conduction_edge_in_hse06_ev": 1.77}, {"from_charge": "+1", "to_charge": "+2", "above_valence_edge_in_hse06_ev": 1.06, "below_conduction_edge_in_hse06_ev": 4.37}, {"from_charge": "0", "to_charge": "+1", "above_valence_edge_in_hse06_ev": 3.29, "below_conduction_edge_in_hse06_ev": 2.14}, {"from_charge": "0", "to_charge": "−1", "above_valence_edge_in_hse06_ev": 5.24, "below_conduction_edge_in_hse06_ev": 0.19}, {"from_charge": "−1", "to_charge": "0", "above_valence_edge_in_hse06_ev": 2.79, "below_conduction_edge_in_hse06_ev": 2.64}], "u_by_charge_in_hse06_ev": {"+2": 1.9, "+1": 2.4, "0": -0.65}, "states_in_hse06": [{"charge": "+3", "unpaired_electrons": 0, "carriers": "on or beside the defect", "lowest_of_the_charges_tried_at_fermi_levels": "below 0.49 eV", "formation_energy_in_r2scan_ev": -2.17, "correction_included_in_hse06_ev": 1.37, "bonds_of_the_added_Cu": "O at 1.75, O at 1.81, O at 1.87, O at 1.95 Å", "other_minima": [{"uncorrected_energy_over_this_in_hse06_ev": 0.4, "unpaired_electrons": 2}], "unpaired_electrons_tried_in_either_method": [0, 2], "starts": {"HSE06": 2, "r²SCAN": 20}, "largest_force_ev_per_angstrom": 0.032, "relaxed_positions_of_atoms_that_moved_over_0.15_angstrom": {"Hf2": [6.97, 9.04, 3.65], "Hf8": [10.24, 5.79, 7.47], "Hf11": [5.7, 4.17, 7.22], "Hf12": [5.76, 4.13, 10.7], "Hf14": [9.89, 9.19, 5.02], "Hf17": [7.76, 6.58, 5.62], "Hf20": [4.75, 9.55, 6.56], "Hf27": [4.48, 6.27, 4.91], "Hf36": [7.49, 0.8, 5.58], "O37": [6.02, 6.09, 6.38], "O39": [8.24, 10.48, 4.29], "O43": [8.58, 4.84, 6.34], "O49": [2.99, 3.93, 3.7], "O54": [5.42, 10.01, 4.62], "O59": [6.59, 10.78, 7.23], "O62": [7.86, 8.59, 5.94], "O68": [7.31, 2.65, 7.75], "O74": [10.8, 4.0, 6.43], "O79": [8.84, 7.88, 3.82], "O83": [3.17, 10.74, 6.6], "O86": [5.04, 4.29, 5.26], "O88": [6.45, 3.91, 1.97], "O91": [5.97, 8.4, 7.75], "O95": [8.1, 4.43, -0.13], "O100": [9.25, 10.35, 6.82], "O101": [8.42, 6.93, 7.78], "Cu109": [8.25, 5.6, -1.5]}}, {"charge": "+2", "unpaired_electrons": 1, "carriers": "on or beside the defect", "lowest_of_the_charges_tried_at_fermi_levels": "above 0.49 eV and below 2.38 eV", "formation_energy_in_r2scan_ev": -1.89, "correction_included_in_hse06_ev": 0.77, "bonds_of_the_added_Cu": "O at 1.82, O at 1.95, O at 2.04, O at 2.08, O at 2.38 Å", "atoms_with_most_spin": [{"atom": "Cu109", "spin": 0.68}, {"atom": "O95", "spin": 0.11, "from_the_added_atom_angstrom": 1.9, "bonds": "Cu at 1.95, Hf at 1.99, Hf at 2.23 Å"}], "unpaired_electrons_tried_in_either_method": [1], "starts": {"HSE06": 1, "r²SCAN": 12}, "largest_force_ev_per_angstrom": 0.01, "relaxed_positions_of_atoms_that_moved_over_0.15_angstrom": {"Hf8": [10.2, 5.89, 7.49], "Hf11": [5.65, 4.26, 7.28], "Hf15": [5.12, 7.03, 9.06], "Hf31": [9.06, 8.01, 10.89], "Hf32": [9.29, 2.78, 7.62], "O56": [8.6, 6.59, 1.63], "O77": [6.38, 5.35, 8.92], "O95": [8.11, 4.45, 0.01], "O101": [8.44, 7.16, 7.64], "Cu109": [8.2, 5.73, -1.45]}}, {"charge": "+1", "unpaired_electrons": 0, "carriers": "on or beside the defect", "lowest_of_the_charges_tried_at_fermi_levels": "above 2.38 eV and below 4.46 eV", "formation_energy_in_r2scan_ev": -0.27, "correction_included_in_hse06_ev": 0.29, "bonds_of_the_added_Cu": "O at 1.88, O at 2.07, O at 2.09, O at 2.33 Å", "unpaired_electrons_tried_in_either_method": [0, 2], "starts": {"HSE06": 1, "r²SCAN": 12}, "largest_force_ev_per_angstrom": 0.018, "relaxed_positions_of_atoms_that_moved_over_0.15_angstrom": {"Hf11": [5.67, 4.28, 7.32], "Hf32": [9.28, 2.8, 7.64], "O53": [10.02, 6.62, 9.61], "O68": [7.26, 2.85, 7.99], "O77": [6.37, 5.32, 8.96], "O94": [0.87, 1.08, 7.02], "Cu109": [8.27, 5.58, -1.3]}}, {"charge": "0", "unpaired_electrons": 1, "carriers": "on or beside the defect", "formation_energy_in_r2scan_ev": 3.63, "bonds_of_the_added_Cu": "O at 1.88, O at 2.07, O at 2.25, Hf at 2.66 Å", "atoms_with_most_spin": [{"atom": "Cu109", "spin": 0.28}, {"atom": "Hf31", "spin": 0.17, "from_the_added_atom_angstrom": 2.7, "bonds": "O at 2.00, O at 2.02, O at 2.06, O at 2.06, O at 2.07, O at 2.29, Cu at 2.66 Å"}, {"atom": "Hf21", "spin": 0.11, "from_the_added_atom_angstrom": 2.6, "bonds": "O at 1.97, O at 2.01, O at 2.03, O at 2.06, O at 2.29 Å"}], "other_minima": [{"uncorrected_energy_over_this_in_hse06_ev": -0.26, "unpaired_electrons": 1, "carriers": "some trapped elsewhere in the film"}], "unpaired_electrons_tried_in_either_method": [1], "starts": {"HSE06": 2, "r²SCAN": 11}, "largest_force_ev_per_angstrom": 0.009, "relaxed_positions_of_atoms_that_moved_over_0.15_angstrom": {"Hf11": [5.67, 4.29, 7.34], "Hf12": [5.75, 4.11, 10.75], "Hf21": [9.99, 4.08, 0.23], "Hf32": [9.25, 2.86, 7.69], "O47": [9.81, 4.34, 8.9], "O53": [10.23, 6.95, 9.39], "O68": [7.23, 2.88, 8.05], "O77": [6.33, 5.31, 9.01], "O80": [1.37, 8.55, 8.69], "O94": [0.93, 1.06, 7.02], "O95": [8.03, 3.88, 0.34], "O104": [4.77, 3.29, 9.01], "O107": [1.52, 10.88, 9.56], "O108": [9.52, 1.14, 8.62], "Cu109": [8.21, 5.38, -1.07]}}, {"charge": "−1", "unpaired_electrons": 0, "carriers": "on or beside the defect", "lowest_of_the_charges_tried_at_fermi_levels": "above 4.46 eV", "formation_energy_in_r2scan_ev": 6.88, "correction_included_in_hse06_ev": -0.13, "bonds_of_the_added_Cu": "O at 1.87, O at 2.26, Hf at 2.52, Hf at 2.57, Hf at 2.79 Å", "unpaired_electrons_tried_in_either_method": [0], "starts": {"HSE06": 2, "r²SCAN": 12}, "largest_force_ev_per_angstrom": 0.035, "relaxed_positions_of_atoms_that_moved_over_0.15_angstrom": {"Hf8": [10.03, 6.0, 7.75], "Hf11": [5.73, 4.3, 7.35], "Hf12": [5.71, 4.12, 10.79], "Hf15": [5.18, 7.07, 8.85], "Hf21": [9.9, 4.12, 0.17], "Hf31": [9.06, 7.73, 10.69], "Hf32": [9.25, 2.85, 7.69], "O37": [5.89, 6.44, 6.74], "O47": [10.11, 4.17, 8.87], "O48": [5.84, 5.95, 0.63], "O53": [10.38, 7.18, 9.33], "O55": [4.11, 5.48, 7.87], "O59": [6.81, 11.13, 7.35], "O68": [7.25, 2.9, 8.11], "O77": [6.27, 5.3, 9.08], "O80": [1.44, 8.62, 8.64], "O85": [8.12, 5.32, 4.0], "O88": [6.23, 3.86, 2.23], "O91": [5.86, 8.87, 8.07], "O93": [6.12, 1.88, 0.21], "O94": [0.95, 1.07, 7.0], "O95": [7.98, 3.73, 0.39], "O104": [4.77, 3.29, 9.01], "O107": [1.54, 10.9, 9.55], "O108": [9.55, 1.14, 8.63], "Cu109": [8.15, 5.45, -1.07]}}]}